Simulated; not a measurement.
{"film": "amorphous In–Ga–Zn oxide (In:Ga:Zn = 2:1:2)", "defect": "one added H", "series": "Added H atoms in amorphous In–Ga–Zn oxide (In:Ga:Zn = 2:1:2), from site to site", "method": "Plane-wave PAW DFT in our DFT code, at the one k-point (¼, ¼, ¼) and at the film's own fixed lattice. r²SCAN found the structures, with the middle of a smooth cutoff at 330 eV in the searches and then at 540 eV. HSE06, DD-PBE0 and HISS are single points at those structures, at 510 eV. DD-PBE0 has 1/ε∞ = 0.265 of exact exchange, by the film's calculated ε∞, and HISS is a double range-separated hybrid. An even number of electrons was relaxed without spin, and then tested for a lower magnetic state in r²SCAN, but in the hybrids only at saddles with a narrow gap. \"HSE06, relaxed\" is no single point, but has each structure converged again in HSE06. At each charge DFT relaxed starting structures about the site, and for a full shell that stayed there a learned potential proposed more. The lowest form at the site was taken, which needn't be the lowest in the cell. Where hops were searched, it then settled, step by step, into any lower minimum that it reaches with its electrons kept, either over less than 0.2 eV or, if that minimum is no hop away, by a way no higher than its lowest hop. Values are for the settled form unless they say otherwise. H was searched throughout one sphere, of radius 3.5 Å about an O, so its forms lie at different places. At +1 it's a hydroxyl. At −1 it was searched as H⁻ on metal, and separately as a hydroxyl beside two electrons that metals trap within 4.2 Å of the H, and a level takes the lower of those in each method unless it says otherwise. That second search mostly began by drawing two metals together as the O between them made way. It had no learned potential, hops or settling, so how fast its form arises is unknown, and charge 0 wasn't started from it. A hop moves an O or H by over 1.5 Å to another site, or changes what an H is bonded to. It keeps any trapped electrons at every minimum and saddle on its way, and in r²SCAN has a barrier back of at least 0.15 eV. Its barrier is r²SCAN's highest saddle over the start, with no zero-point energy or correction for images. Where it has several, those within 0.1 eV of that one were tested too, and some lower ones, as where its prefactor is large. Its rate adds the waiting time over any of them that lengthens the wait by a quarter or more in some method. An untested one may still be the slowest. A rate is along that one way, and counts no time in any minimum but the start. A hop's end may fall further. A single hop may be undone, so these aren't the activation energies of diffusion. Climbing-image nudged elastic bands (NEBs) ran towards the likeliest neighbouring minima. A saddle was sought at each hump, and any that converged was relaxed down both sides, until saddles, or NEBs with no hump, joined the two ends, or a few rounds had run. The lowest hops found are given, with each sort of end in turn. Rates are from harmonic transition-state theory with quantum modes and no thermal expansion, times Skodje and Truhlar's tunnelling factor for a parabolic barrier. A prefactor is one saddle's rate divided by exp(−barrier/kT), so it includes the zero-point energy, which the barrier leaves out. Every method's rate has r²SCAN's prefactor, in which any other mode within 15 cm⁻¹ of zero counts as 15. The modes are the whole cell's, at the lower cutoff. Structures and charges are r²SCAN's. In, Ga and Zn count as bonded to O within 2.65, 2.35 and 2.5 Å, and to H within 2.45, 2.2 and 2.25. A bond to O is broken or made if it passes that by 0.15 Å on both sides. Coordinates are in Å from the O, the vacant site, the H or the middle of two H.", "film's_making": "The film is modelled by 7 cubic, periodic and stoichiometric cells of 161 atoms, with no surface and no hydrogen of their own. A learned potential cooled each from a melt, at 10 K/ps from 1,900 to 700 K, at no pressure. 1 more of this film's cells was dropped for beginning to crystallise. r²SCAN relaxed the cells to zero pressure, though a cube keeps a shear stress of about 1 GPa, and aged them: it put a vacancy (neutral, and +2) or a proton at each O, or a hydride beside each metal atom, relaxed, undid that and relaxed again, and kept any form that was over 0.04 eV lower with no O–O or metal–metal bond. A wider search can still find lower ones. A sputtered or ALD film isn't made so, and its structure may differ.", "known_errors": "At 34 sites r²SCAN's search was repeated with twice the effort and another seed. Of their 50 lowest barriers, 37 stayed within 0.05 eV. The rest moved by a median of 24%, and three several-fold, mostly as the defect began in another form. At the full cutoff and with opposite finite differences, 12 hops' r²SCAN prefactors moved by 0.08 of a decade (root mean square; 20%), but the harmonic approximation itself wasn't tested. Converged again in cells eight times as large, in r²SCAN at the lower cutoff, 61 barriers moved by 0.10 eV (root mean square; 12% of their mean), and most where the defect rearranges the film widely. Nine more had saddles whose filled level lay over r²SCAN's conduction edge or within 0.3 eV of it, and at least four of those ionised. Even with their electrons kept at the defect, the nine fell by 25% on average (17% in HSE06 at those structures), and two by over 75%. At the same structures, 31 r²SCAN barriers differed in VASP by 0.05 eV (root mean square; 6%). Against the RPA at the same structures, 36 barriers of defects with H were on average 12% lower in r²SCAN, and 7 to 8% in HSE06 and DD-PBE0, while HISS's scattered by 12%. For 24 of bare vacancies, the root mean square difference was 5% in HSE06 and DD-PBE0, 10% in r²SCAN and 14% in HISS. ", "lab_check": "We found no measurement of single hops in a film, or of H⁻'s, so only H⁺'s long-range diffusion was tested. For H⁺ in crystalline In₂O₃, HSE06's diffusivity at 450 °C was 6 times the measured one, within our bar of 30 times, but its activation energy was 44% (0.21 eV) too high, which misses our bar of 25%. In amorphous InGaZnO₄, HSE06's diffusivity (a geometric mean of eight cells) was off from four measured ones by a factor of 12 (from the logarithms' root mean square), within the bar of 30, being about 12 times too low at 100 °C and 19 times too high at 400. Its activation energy was 54% (0.44 eV) over the slope through those four, which misses the bar of 25%, and the other methods' were 46 to 68% over. The search was widened after the first comparison, in which HSE06 had a factor of 14 and 61%. The four are from one study, by way of a later paper's figure, of films rich in H whose ratio we took to be 1:1:1, and don't lie on one line: deuterium's slope up to 200 °C is 0.89 eV, and H's from 300 °C is 1.29. In crystalline ZnO, where we set no bar as measured slopes disagree, HSE06's diffusivity at 300 °C was about 85 times two measured ones, which traps may lower. Models of films' anneals and transistors' drift that were built on like calculations have missed their tests against measurements.", "cell": {"atoms": "In28 Ga14 Zn28 O91", "side_Å": 12.74, "film's_density_g/cm³": 6.03}, "site": "cell 1, site 73, an O that was chosen at random, apart from its cell's others", "charges": [{"charge": "+1", "start": {"hydrogen_is": "a hydroxyl", "hydrogen": [{"nearest_O_Å": 0.997, "next_O_Å": 1.7, "between_those_O_Å": 2.64, "nearest_O's_metals": "Ga at 1.91 Å (4 O), Zn at 2.08 Å (5 O), In at 2.57 Å (6 O)", "Bader_charge_e": 0.62}]}, "search": "18 relaxations at neighbouring places, 56 NEBs and 71 saddles, after pooling with another search in this cell", "hops": [{"hop": "the proton moves to another O", "saddles_on_the_way": 3, "at_the_highest": "a rearrangement on the way", "H_moves_Å": [1.09], "film's_change": {"furthest_move": "O by 1.04 Å", "move_over_0.5_Å": "5 O, 2 Ga and 1 In", "bonds_broken": "2 In–O, 4 Ga–O and 3 Zn–O", "bonds_made": "3 In–O, 2 Ga–O and 1 Zn–O"}, "saddle": {"its_unstable_mode_moves_most": "Ga", "hydrogen": [{"nearest_O_Å": 0.995, "next_O_Å": 1.63, "between_those_O_Å": 2.59, "nearest_O's_metals": "Zn at 2.07 Å (5 O), In at 2.21 Å (7 O), In at 2.22 Å (5 O)", "Bader_charge_e": 0.61}], "moving_O's_metals": "Ga at 1.87 Å (4 O), Zn at 1.96 Å (4 O)", "atoms_within_3.5_Å_of_the_moving_O_xyz": "O 0.00 0.00 0.00; H 1.12 0.15 -1.17; Ga 1.42 0.66 1.01; Zn -1.25 -0.90 1.21; Ga 0.01 -1.87 -1.54; O 1.95 0.05 -1.71; O 0.56 1.73 2.23; O 2.35 -0.76 1.64; In -1.10 2.47 1.27; O -1.44 -2.57 -0.74; O -0.43 -0.78 -2.93; O -1.94 0.68 2.31; O 1.39 -2.70 -0.63; O 2.48 1.93 0.27; Zn 1.48 -2.53 1.31; O -0.39 -2.59 1.90; O -3.11 -1.12 0.59", "imaginary_wavenumber_cm⁻¹": 115}, "end": {"hydrogen_is": "a hydroxyl", "hydrogen": [{"nearest_O_Å": 0.972, "next_O_Å": 1.82, "between_those_O_Å": 2.7, "nearest_O's_metals": "Zn at 2.06 Å (5 O), In at 2.21 Å (7 O), In at 2.27 Å (5 O)", "Bader_charge_e": 0.58}]}, "end_over_the_start_eV": {"r²SCAN": 0.59, "HSE06": 0.61, "DD-PBE0": 0.59, "HISS": 0.5, "HSE06, relaxed": 0.6}, "barrier_eV": {"r²SCAN": 0.78, "HSE06": 0.83, "DD-PBE0": 0.83, "HISS": 0.8, "HSE06, relaxed": 0.83}, "barrier's_range_across_methods": {"eV": 0.05, "percent_of_their_mean": 7}, "zero-point_change_eV": 0.0, "rates": {"100 °C": {"prefactor_THz": 8.8, "log10_of_the_rate_per_second": {"r²SCAN": 2.5, "HSE06": 1.7, "DD-PBE0": 1.8, "HISS": 2.2, "HSE06, relaxed": 1.8}, "range_in_decades": 0.7, "H's_rate_over_D's": 1.0}, "250 °C": {"prefactor_THz": 9.6, "log10_of_the_rate_per_second": {"r²SCAN": 5.5, "HSE06": 5.0, "DD-PBE0": 5.0, "HISS": 5.3, "HSE06, relaxed": 5.0}, "range_in_decades": 0.5, "H's_rate_over_D's": 1.0}, "400 °C": {"prefactor_THz": 10.0, "log10_of_the_rate_per_second": {"r²SCAN": 7.2, "HSE06": 6.8, "DD-PBE0": 6.8, "HISS": 7.0, "HSE06, relaxed": 6.8}, "range_in_decades": 0.4, "H's_rate_over_D's": 1.0}}}, {"hop": "the proton moves to another O", "saddles_on_the_way": 4, "at_the_highest": "H turns on its O", "H_moves_Å": [3.05], "film's_change": {"furthest_move": "O by 0.79 Å", "move_over_0.5_Å": "2 O, 1 In and 1 Ga", "bonds_broken": "2 In–O, 1 Ga–O and 1 Zn–O", "bonds_made": "2 In–O and 1 Ga–O"}, "saddle": {"its_unstable_mode_moves_most": "H", "hydrogen": [{"nearest_O_Å": 0.97, "next_O_Å": 2.26, "between_those_O_Å": 2.8, "nearest_O's_metals": "Ga at 2.02 Å (5 O), In at 2.35 Å (7 O)", "Bader_charge_e": 0.54}], "atoms_within_3.5_Å_of_the_moving_H_xyz": "H 0.00 0.00 0.00; O 0.32 -0.56 -0.72; Ga 1.24 -1.72 0.64; O -2.24 0.33 0.01; In -1.19 1.73 -1.10; O -0.31 -1.92 1.59; O 2.46 -0.24 0.70; Ga -2.00 -1.25 1.06; O 0.53 1.01 2.34; O 0.94 2.20 -1.24; In 2.33 0.44 -1.41; Ga -0.55 -2.87 -1.45; O -2.11 -2.45 -0.46; O -0.62 0.99 -3.15; O 1.28 -3.01 -0.88; Zn -0.30 -0.38 3.46", "imaginary_wavenumber_cm⁻¹": 178}, "end": {"hydrogen_is": "a hydroxyl", "hydrogen": [{"nearest_O_Å": 0.984, "next_O_Å": 1.66, "between_those_O_Å": 2.65, "nearest_O's_metals": "Ga at 2.01 Å (5 O), Ga at 2.02 Å (5 O)", "Bader_charge_e": 0.59}]}, "end_over_the_start_eV": {"r²SCAN": 0.52, "HSE06": 0.57, "DD-PBE0": 0.58, "HISS": 0.62, "HSE06, relaxed": 0.56}, "barrier_eV": {"r²SCAN": 0.83, "HSE06": 0.96, "DD-PBE0": 0.97, "HISS": 1.05, "HSE06, relaxed": 0.95}, "barrier's_range_across_methods": {"eV": 0.22, "percent_of_their_mean": 23}, "zero-point_change_eV": -0.04, "rates": {"100 °C": {"prefactor_THz": 91.0, "log10_of_the_rate_per_second": {"r²SCAN": 2.8, "HSE06": 1.0, "DD-PBE0": 0.9, "HISS": -0.2, "HSE06, relaxed": 1.2}, "range_in_decades": 3.0, "H's_rate_over_D's": 1.0}, "250 °C": {"prefactor_THz": 91.0, "log10_of_the_rate_per_second": {"r²SCAN": 6.0, "HSE06": 4.7, "DD-PBE0": 4.6, "HISS": 3.9, "HSE06, relaxed": 4.8}, "range_in_decades": 2.1, "H's_rate_over_D's": 1.0}, "400 °C": {"prefactor_THz": 95.0, "log10_of_the_rate_per_second": {"r²SCAN": 7.8, "HSE06": 6.8, "DD-PBE0": 6.7, "HISS": 6.1, "HSE06, relaxed": 6.9}, "range_in_decades": 1.6, "H's_rate_over_D's": 1.0}}}, {"hop": "the proton moves to another O", "saddles_on_the_way": 3, "H_moves_Å": [3.82], "film's_change": {"furthest_move": "O by 1.08 Å", "move_over_0.5_Å": "2 O and 1 Ga", "bonds_broken": "1 In–O, 2 Ga–O and 1 Zn–O", "bonds_made": "1 Ga–O"}, "saddle": {"its_unstable_mode_moves_most": "H", "hydrogen": [{"nearest_O_Å": 1.154, "next_O_Å": 1.3, "between_those_O_Å": 2.4, "nearest_O's_metals": "Ga at 1.92 Å (5 O), In at 2.11 Å (6 O), In at 2.41 Å (5 O)", "Bader_charge_e": 0.61}], "atoms_within_3.5_Å_of_the_moving_H_xyz": "H 0.00 0.00 0.00; O -1.12 -0.08 -0.27; O 1.25 -0.35 0.01; In 0.15 -2.11 -0.48; Zn 0.35 2.40 -0.19; O 0.48 1.57 -1.96; In -1.44 0.47 -2.28; O 0.11 -1.40 -2.41; Ga -2.59 -1.10 0.41; O -0.41 2.29 1.64; In 1.83 -0.13 -2.31; O -1.30 -2.52 1.04; Ga -1.46 1.08 2.48; In 3.00 0.61 0.61; O 2.01 2.48 0.79; O -0.60 -0.27 3.32; O -2.93 0.30 1.68", "imaginary_wavenumber_cm⁻¹": 757}, "end": {"hydrogen_is": "a hydroxyl", "hydrogen": [{"nearest_O_Å": 0.978, "next_O_Å": 2.05, "between_those_O_Å": 3.01, "nearest_O's_metals": "In at 2.13 Å (5 O), In at 2.15 Å (5 O)", "Bader_charge_e": 0.6}]}, "end_over_the_start_eV": {"r²SCAN": 0.14, "HSE06": 0.21, "DD-PBE0": 0.23, "HISS": 0.34, "HSE06, relaxed": 0.2}, "barrier_eV": {"r²SCAN": 0.91, "HSE06": 1.0, "DD-PBE0": 1.01, "HISS": 1.12, "HSE06, relaxed": 0.99}, "barrier's_range_across_methods": {"eV": 0.21, "percent_of_their_mean": 21}, "zero-point_change_eV": -0.15, "other_saddles_that_slow_it": [{"over_r²SCAN's_highest_eV": {"r²SCAN": -0.03, "HSE06": -0.08, "DD-PBE0": -0.1, "HISS": -0.21}, "imaginary_wavenumber_cm⁻¹": 126, "zero-point_change_eV": -0.02, "prefactor_THz": {"100 °C": 22.0, "250 °C": 23.0, "400 °C": 23.0}}, {"over_r²SCAN's_highest_eV": {"r²SCAN": -0.05, "HSE06": -0.12, "DD-PBE0": -0.13, "HISS": -0.22}, "imaginary_wavenumber_cm⁻¹": 72, "zero-point_change_eV": -0.02, "prefactor_THz": {"100 °C": 20.0, "250 °C": 20.0, "400 °C": 21.0}}], "rates": {"100 °C": {"prefactor_THz": 1300.0, "log10_of_the_rate_per_second": {"r²SCAN": 1.3, "HSE06": 0.8, "DD-PBE0": 0.8, "HISS": -0.1, "HSE06, relaxed": 0.9}, "range_in_decades": 1.4, "H's_rate_over_D's": 1.1}, "250 °C": {"prefactor_THz": 510.0, "log10_of_the_rate_per_second": {"r²SCAN": 4.6, "HSE06": 4.3, "DD-PBE0": 4.3, "HISS": 3.8, "HSE06, relaxed": 4.4}, "range_in_decades": 0.9, "H's_rate_over_D's": 1.1}, "400 °C": {"prefactor_THz": 310.0, "log10_of_the_rate_per_second": {"r²SCAN": 6.5, "HSE06": 6.3, "DD-PBE0": 6.2, "HISS": 5.9, "HSE06, relaxed": 6.3}, "range_in_decades": 0.6, "H's_rate_over_D's": 1.1}}, "notes": ["Its rates, and H's over D's (in r²SCAN), count the other saddles given too, while the barrier and the prefactor beside them are those of r²SCAN's highest alone. A height over it is from single points at both saddles, as the search left them, with spin tested only at a narrow gap. Relaxed HSE06 takes HSE06's."]}]}, {"charge": "−1", "start": {"hydrogen_is": "H on metal", "hydrogen": [{"nearest_O_Å": 2.501, "its_metals": "Zn at 1.71 Å (3 O), Zn at 1.74 Å (4 O)", "Bader_charge_e": -0.43}]}, "search": "22 relaxations at neighbouring places, 18 NEBs and 22 saddles", "ionising": "It can give electrons to the conduction band, as it becomes a hydroxyl. In r²SCAN the lowest such way found has its top 0.91 eV over the start. That is only an upper bound, and has no rate, since the band lies well over its true edge at this k-point.", "hops": [{"hop": "H moves among the metals", "saddles_on_the_way": 1, "H_moves_Å": [2.61], "film's_change": {"furthest_move": "O by 0.61 Å", "move_over_0.5_Å": "2 O and 1 Zn", "bonds_broken": "1 Zn–O", "bonds_made": "1 In–O and 1 Zn–O"}, "saddle": {"its_unstable_mode_moves_most": "H", "hydrogen": [{"nearest_O_Å": 2.209, "its_metals": "Zn at 1.60 Å (3 O), In at 2.29 Å (5 O)", "Bader_charge_e": -0.38}], "atoms_within_3.5_Å_of_the_moving_H_xyz": "H 0.00 0.00 0.00; Zn 1.50 -0.55 -0.10; O 0.04 2.18 -0.32; In -0.60 -0.96 -1.98; O -2.16 -0.98 -0.51; Zn 0.29 1.88 1.52; O 0.79 -2.29 -0.91; In -2.63 0.49 0.86; O 2.68 0.68 -1.06; O 2.30 -1.11 1.53; O -0.92 -2.40 1.96; O -0.73 0.88 -3.03; O -1.63 1.90 2.14; In 1.67 2.48 -1.47; Zn -1.94 -2.70 0.27; O -2.57 2.12 -0.57", "imaginary_wavenumber_cm⁻¹": 330}, "end": {"hydrogen_is": "H on metal", "hydrogen": [{"nearest_O_Å": 2.291, "its_metals": "Zn at 1.63 Å (3 O), In at 1.81 Å (5 O)", "Bader_charge_e": -0.4}]}, "end_over_the_start_eV": {"r²SCAN": 0.28, "HSE06": 0.28, "DD-PBE0": 0.28, "HISS": 0.3, "HSE06, relaxed": 0.27}, "barrier_eV": {"r²SCAN": 0.45, "HSE06": 0.46, "DD-PBE0": 0.47, "HISS": 0.52, "HSE06, relaxed": 0.46}, "barrier's_range_across_methods": {"eV": 0.07, "percent_of_their_mean": 16}, "zero-point_change_eV": -0.05, "rates": {"100 °C": {"prefactor_THz": 26.0, "log10_of_the_rate_per_second": {"r²SCAN": 7.3, "HSE06": 7.1, "DD-PBE0": 7.1, "HISS": 6.4, "HSE06, relaxed": 7.2}, "range_in_decades": 1.0, "H's_rate_over_D's": 1.4}, "250 °C": {"prefactor_THz": 22.0, "log10_of_the_rate_per_second": {"r²SCAN": 9.0, "HSE06": 8.9, "DD-PBE0": 8.8, "HISS": 8.3, "HSE06, relaxed": 8.9}, "range_in_decades": 0.7, "H's_rate_over_D's": 1.3}, "400 °C": {"prefactor_THz": 21.0, "log10_of_the_rate_per_second": {"r²SCAN": 10.0, "HSE06": 9.8, "DD-PBE0": 9.8, "HISS": 9.4, "HSE06, relaxed": 9.9}, "range_in_decades": 0.6, "H's_rate_over_D's": 1.3}}}, {"hop": "H moves among the metals", "saddles_on_the_way": 4, "H_moves_Å": [4.81], "film's_change": {"furthest_move": "O by 1.42 Å", "move_over_0.5_Å": "1 O, 1 In and 2 Zn", "bonds_broken": "1 In–O and 1 Zn–O", "bonds_made": "1 In–O, 2 Ga–O and 1 Zn–O"}, "saddle": {"its_unstable_mode_moves_most": "H", "hydrogen": [{"nearest_O_Å": 2.239, "its_metals": "Zn at 1.79 Å (4 O), In at 1.87 Å (4 O), Zn at 2.01 Å (4 O)", "Bader_charge_e": -0.45}], "atoms_within_3.5_Å_of_the_moving_H_xyz": "H 0.00 0.00 0.00; Zn -1.74 0.08 0.41; In 0.84 -1.14 1.22; Zn 0.48 0.14 -1.95; O -1.54 0.11 -1.62; O 2.14 -0.30 -0.99; O -1.21 -1.35 1.64; O 1.76 0.78 1.58; Ga 2.21 1.40 -0.15; O 1.13 2.00 -1.55; O -1.67 1.71 1.54; Zn 0.85 2.26 2.45; O 1.39 -3.05 0.78", "imaginary_wavenumber_cm⁻¹": 67}, "end": {"hydrogen_is": "H on metal", "hydrogen": [{"nearest_O_Å": 2.452, "its_metals": "Zn at 1.80 Å (4 O), Zn at 1.91 Å (4 O)", "Bader_charge_e": -0.48}]}, "end_over_the_start_eV": {"r²SCAN": 0.13, "HSE06": 0.17, "DD-PBE0": 0.18, "HISS": 0.33, "HSE06, relaxed": 0.17}, "barrier_eV": {"r²SCAN": 0.61, "HSE06": 0.53, "DD-PBE0": 0.52, "HISS": 0.46, "HSE06, relaxed": 0.53}, "barrier's_range_across_methods": {"eV": 0.15, "percent_of_their_mean": 27}, "zero-point_change_eV": 0.03, "other_saddles_that_slow_it": [{"over_r²SCAN's_highest_eV": {"r²SCAN": -0.13, "HSE06": -0.04, "DD-PBE0": -0.03, "HISS": 0.07}, "imaginary_wavenumber_cm⁻¹": 134, "zero-point_change_eV": -0.04, "prefactor_THz": {"100 °C": 31.0, "250 °C": 26.0, "400 °C": 24.0}}, {"over_r²SCAN's_highest_eV": {"r²SCAN": -0.15, "HSE06": -0.09, "DD-PBE0": -0.08, "HISS": 0.0}, "imaginary_wavenumber_cm⁻¹": 32, "zero-point_change_eV": -0.02, "prefactor_THz": {"100 °C": 15.0, "250 °C": 14.0, "400 °C": 14.0}}], "rates": {"100 °C": {"prefactor_THz": 4.3, "log10_of_the_rate_per_second": {"r²SCAN": 4.4, "HSE06": 5.5, "DD-PBE0": 5.5, "HISS": 6.0, "HSE06, relaxed": 5.5}, "range_in_decades": 1.6, "H's_rate_over_D's": 0.9}, "250 °C": {"prefactor_THz": 5.5, "log10_of_the_rate_per_second": {"r²SCAN": 6.9, "HSE06": 7.6, "DD-PBE0": 7.6, "HISS": 7.9, "HSE06, relaxed": 7.6}, "range_in_decades": 1.0, "H's_rate_over_D's": 1.0}, "400 °C": {"prefactor_THz": 6.2, "log10_of_the_rate_per_second": {"r²SCAN": 8.2, "HSE06": 8.7, "DD-PBE0": 8.8, "HISS": 9.0, "HSE06, relaxed": 8.7}, "range_in_decades": 0.8, "H's_rate_over_D's": 1.0}}, "notes": ["Its rates, and H's over D's (in r²SCAN), count the other saddles given too, while the barrier and the prefactor beside them are those of r²SCAN's highest alone. A height over it is from single points at both saddles, as the search left them, with spin tested only at a narrow gap. Relaxed HSE06 takes HSE06's."]}]}], "note_on_the_runs": "A run of rough relaxations has up to four, with the time of all and the steps of the longest.", "run_times": ["rough r²SCAN relaxations of a search, in our DFT code, 11 runs (162 atoms): 108 to 548 s each on 8 vCPUs (AMD EPYC).", "rough r²SCAN bands, with their saddles and descents, in our DFT code, 74 runs (162 atoms): 93 to 1,867 s each on 8 vCPUs (AMD EPYC, Intel Xeon).", "a rough r²SCAN saddle and its descents, in our DFT code, 2 runs (162 atoms): 507 to 524 s each on 4 vCPUs (Intel Xeon).", "r²SCAN saddle search and single point, in our DFT code, 6 runs (162 atoms): 176 to 390 s each on 8 vCPUs (AMD EPYC, AMD EPYC 9755).", "single points in HSE06, DD-PBE0, HISS, with the search for lower states, in our DFT code, 2 runs (162 atoms): 38 s each on one H100.", "HSE06 saddle search and single point, in our DFT code (162 atoms): 26 s on one H100.", "r²SCAN relaxation and single point, in our DFT code, 5 runs (162 atoms): 148 to 226 s each on 8 vCPUs (AMD EPYC, AMD EPYC 9755).", "HSE06 relaxation and single point, in our DFT code, 2 runs (162 atoms): 21 to 24 s each on one H100.", "the whole cell's rough r²SCAN force constants, by finite differences, in our DFT code, 7 runs (162 atoms): 151 to 162 s each on one H200.", "the whole cell's rough r²SCAN force constants, by finite differences, in our DFT code, 6 runs (162 atoms): 165 to 186 s each on one H100.", "single points in HSE06, DD-PBE0, HISS, with the search for lower states, in our DFT code, 8 runs (162 atoms): 35 to 37 s each on one H200.", "HSE06 saddle search and single point, in our DFT code, 4 runs (162 atoms): 25 to 27 s each on one H200.", "HSE06 relaxation and single point, in our DFT code, 3 runs (162 atoms): 20 to 29 s each on one H200.", "single points in r²SCAN, HSE06, DD-PBE0, HISS, with the search for lower states, in our DFT code, 9 runs (162 atoms): 42 to 60 s each on one H100."]}